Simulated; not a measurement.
{"formula": "Ti2NbZn3", "space_group": "P4/mmm", "property": "magnetic ground state among collinear orders", "method": {"name": "r²SCAN", "program": "dft", "known_error": "On metals with no moment on V to Ni or in an f shell in our tests, it told rightly whether a magnet has a net moment or is an antiferromagnet in 4 of 7, gave moments to 7 of 18 that have no magnetic order, and made weak magnets' moments several times too large. Its competing phases and elements may have used any of our builds. Put on one zero, their energies agreed within 0.13 meV per atom in nine of ten, but about one magnetic run in fifty ended in another state."}, "notes": ["The moments are spins alone, and a site's is that within a sphere whose radius is about 0.4 of its atom's shortest bond.", "r²SCAN can give a metal moments that are too large, or that the real one lacks, and can choose the wrong order."], "caution": "Some of these results are doubtful; see the notes after them.", "structure": {"cell": {"a": 2.827, "c": 11.658}, "sites": [["Ti", "2g", 0, 0, 0.3344], ["Nb", "1a", 0, 0, 0], ["Zn", "1d", 0.5, 0.5, 0.5], ["Zn", "2h", 0.5, 0.5, 0.1701]], "relaxed_in": "r²SCAN", "starting_structure": "a calculated one from the Alexandria database"}, "values": {"magnetic_order": "antiferromagnetic", "kind_of_order_is_decided_in_this_method": false, "net_moment_μB_per_formula_unit": 0.0, "site_moments_μB": {"Ti": [0.74, -0.74]}, "list_of_orders": [{"order": "the ground state's order (spins opposed in none of the Ti–Ti pairs at 2.82 Å, all at 3.88 Å and none at 7.83 Å)", "energy_meV_per_magnetic_atom": -4.4}, {"order": "spins opposed in none of the Ti–Ti pairs at 2.82 Å, all at 3.88 Å and all at 7.83 Å", "energy_meV_per_magnetic_atom": -3.0}, {"order": "spins opposed in none of the Ti–Ti pairs at 2.82 Å, none at 3.88 Å and all at 7.83 Å", "energy_meV_per_magnetic_atom": -0.5}, {"order": "parallel spins", "energy_meV_per_magnetic_atom": 0}, {"order": "spins opposed in all of the Ti–Ti pairs at 2.82 Å, none at 3.88 Å and all at 7.83 Å (0.2 μB on Ti)", "energy_meV_per_magnetic_atom": 100}]}, "ground_state": {"method": "r²SCAN", "program": "dft", "energy_above_hull_meV_per_atom": 21}, "notes_on_the_results": {"notes": ["By their coarse meshes of k-points, the list's energies can be several meV off.", "The magnetic order is undecided, since the lowest states are too close to rank with confidence. One of them has a net moment of 1.7 μB per formula unit, and the values are for another. Spins are parallel out to 2.83 Å, and opposed in all of the Ti–Ti pairs at 3.86 Å and in none at 4.00 Å. The spins form (001) layers 3.9 to 7.8 Å apart, two up and two down.", "This is the lowest state found from 15 collinear starts. The list's distances and energies, per Ti, are from rougher runs with fewer k-points, on the structure relaxed from parallel spins. With the two compared states relaxed and with the full k-points, this state lies 2.7 meV per Ti below parallel spins. The list leaves out further states, from +12.0 up."]}}